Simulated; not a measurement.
{"formula": "Na3As", "space_group": "P6_3cm", "property": "relaxed structure and formation energy", "method": {"name": "r²SCAN", "program": "dft", "known_error": "On compounds other than oxides and halides in our tests, it missed measured formation enthalpies by 0.06 eV per atom and volumes by 1.6% on average. Its competing phases and elements may have used any of our builds. Put on one zero, their energies agreed within 0.13 meV per atom in nine of ten, but about one magnetic run in fifty ended in another state."}, "notes": ["A learned potential took the relaxation's first steps, and DFT finished it. No distortion of lower symmetry was looked for, except any that an order of spins or orbitals brings, so the crystal may be unstable against one.", "The hull is built from a list of measured and predicted phases of these elements, in the same method. Most of those were relaxed by a learned potential and then loosely by DFT, which in a few left the potential's cell as it was.", "A label such as Na1 counts that element's sites, in the structure's order.", "The formation energy is relative to bcc Na and black As (not its usual form)."], "caution": "Some of these results are doubtful; see the notes after them.", "structure": {"cell": {"a": 8.738, "c": 8.962}, "sites": [["Na", "2a", 0, 0, 0], ["Na", "4b", "1/3", "2/3", 0.0531], ["Na", "6c", 0.3074, 0, 0.2036], ["Na", "6c", 0.3563, 0, 0.866], ["As", "6c", 0.3315, 0, 0.5348]], "relaxed_in": "r²SCAN", "before_relaxation": {"source": "a calculated one from the Materials Project", "space_group": "P6_3cm", "cell": {"a": 8.723, "c": 8.938}, "sites": [["Na", "2a", 0, 0, 0], ["Na", "4b", "1/3", "2/3", 0.0639], ["Na", "6c", 0.301, 0, 0.2105], ["Na", "6c", 0.3613, 0, 0.873], ["As", "6c", 0.3307, 0, 0.5415]]}}, "values": {"formation_energy_eV_per_atom": -0.552, "energy_above_hull_meV_per_atom": 0, "cohesive_energy_eV_per_atom": 2.08, "band_gap_eV": 0.66, "gap_is_direct": true, "least_direct_gap_eV": 0.66, "density_g_per_cm3": 2.42, "volume_Å3_per_atom": 24.69, "magnetic_order": "none", "dimensions_of_bonding": 3, "is_polar": true, "nearest_neighbours_Å": {"Na–As": 2.91}, "neighbours": {"Na1": "3 As at 2.91 Å [NaAs₃ trigonal plane]", "Na2": "3 As at 2.93 Å [NaAs₃ trigonal plane]", "Na3": "4 As (1 at 2.98, 2 at 3.18 and 1 at 3.50 Å) and 7 Na at 3.06 to 3.32 Å [NaAs₄ tetrahedron, uneven bonds, angles 98 to 120°]", "Na4": "4 As (1 at 2.98, 1 at 3.12 and 2 at 3.37 Å) and 7 Na at 3.06 to 3.34 Å [NaAs₄ tetrahedron, uneven bonds, angles 96 to 123°]", "As": "11 Na at 2.91 to 3.50 Å"}, "lowest_mixture_of_other_formulas": [{"formula": "Na3As2", "space_group": "Immm", "share_of_atoms": 0.625, "formation_energy_eV_per_atom": -0.494, "structure_is_from": "Alexandria"}, {"formula": "Na", "share_of_atoms": 0.375}], "energy_above_that_mixture_meV_per_atom": -243}, "measured": ["The measured enthalpy of formation is −0.53 eV per atom, taken here to be of the form with space group P6_3cm (quoted by Zhang et al., 2018).", "A measured enthalpy of formation is usually for about 298 K, and from the elements in their standard states. It includes zero-point motion and the heat that the compound and its elements take up from 0 K, which a calculated formation energy leaves out.", "Measured on Na3As (P63/mmc): density 2.37 g/cm³ (X-ray density).", "Measured on Na3As (hexagonal, P63/mmc): density 2.328 g/cm³.", "Measured: formation enthalpy -0.53 eV/atom (powder, experimental enthalpy quoted from thermochemical tables).", "Measured: formation enthalpy -200 kJ/mol (powder, experimental enthalpy quoted from thermochemical tables).", "Measured on Na3As (P63/mmc): volume 25.17 Å³/atom (diffraction)."], "notes_on_the_results": {"notes": ["With a gap as narrow as this crystal's, r²SCAN can put the wrong valley lowest, as it does in Ge.", "Through their 3 As, Na1 and Na2 each share edges with 6 Na, and corners with 18 Na (Na–As–Na 80 to 161°). Through their 4 As, Na3 and Na4 each share a face with 1 Na, edges with 6 Na, and corners with 25 Na (Na–As–Na 80 to 180°).", "Another structure of this formula, one from the Materials Project in space group P6_3/mmc, lies 1 meV per atom above the crystal, which counts as a tie, and has nearly the same volume.", "No moments survive from a start with parallel spins.", "The band gap is direct, at Γ.", "At its size, the gap in r²SCAN is typically 20 to 40% too narrow, by our tests, and can be under half the real one."]}, "run_times": {"relaxation_and_ground_state": ["r²SCAN single point (24 atoms, 3×3×3 k-mesh, spin-polarised): 36 s on 4 vCPUs (AMD EPYC).", "r²SCAN single point (24 atoms, 5×5×5 k-mesh): 11 s on 16 vCPUs (AMD EPYC).", "r²SCAN relaxation (24 atoms, 4×4×4 k-mesh, 5 steps): 16 s on 16 vCPUs (AMD EPYC).", "r²SCAN single point with band energies (24 atoms, 4×4×4 k-mesh, bands at 28 k-points): 19 s on 16 vCPUs (AMD EPYC).", "r²SCAN single point with band energies (24 atoms, 4×4×4 k-mesh, bands at 3 k-points): 22 s on 4 vCPUs (AMD EPYC).", "Together these used 16 vCPU-minutes."]}}